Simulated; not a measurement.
{"formula": "Bi7Ta3O18", "space_group": "P1", "property": "vacancy", "of": {"defect": "Bi vacancy", "charge": 0}, "method": {"name": "r²SCAN supercell, relaxed in a fixed cell", "program": "dft", "known_error": "In 25 pure metals the vacancy's energy was 0.3 eV from the measured one on average and up to 1.1 eV off, and five vacancies other than O's in compounds with a gap were 0.2 to 1.1 eV too low; no alloy or metallic compound was checked, and of magnetic compounds only two oxides, whose O vacancies were 0.3 and 0.9 eV too high."}, "notes": ["Only the neutral defect was calculated, though in a crystal with a gap a charged one may cost less.", "An element's sites are numbered in the order in which the structure lists them.", "The values leave out spin–orbit coupling.", "The remaining notes are on the crystal's structure and ground state.", "With spin–orbit coupling a gap in r²SCAN is usually too narrow, so it needn't be nearer the real one than the gap without."], "caution": "The crystal's structure or ground state is in some doubt; see the notes after the results.", "structure": {"cell": {"a": 6.655, "b": 7.613, "c": 16.687, "alpha": 103.15, "beta": 94.23, "gamma": 90.06}, "sites": [["Bi", "1a", 0, 0, 0], ["Bi", "1a", 0.0025, 0.4811, 0.9764], ["Bi", "1a", 0.132, 0.0336, 0.5845], ["Bi", "1a", 0.1297, 0.5413, 0.6197], ["Bi", "1a", 0.2998, 0.9045, 0.7992], ["Bi", "1a", 0.3573, 0.3889, 0.7959], ["Bi", "1a", 0.4681, 0.7556, 0.016], ["Bi", "1a", 0.4751, 0.2534, 0.0173], ["Bi", "1a", 0.6162, 0.8046, 0.616], ["Bi", "1a", 0.6292, 0.2927, 0.5884], ["Bi", "1a", 0.669, 0.0984, 0.2009], ["Bi", "1a", 0.7206, 0.5939, 0.1897], ["Bi", "1a", 0.9013, 0.7033, 0.4116], ["Bi", "1a", 0.9587, 0.2159, 0.4048], ["Ta", "1a", 0.1915, 0.8427, 0.188], ["Ta", "1a", 0.1952, 0.341, 0.1902], ["Ta", "1a", 0.418, 0.4611, 0.4167], ["Ta", "1a", 0.4237, 0.9566, 0.4119], ["Ta", "1a", 0.828, 0.6462, 0.7936], ["Ta", "1a", 0.8334, 0.1417, 0.7908], ["O", "1a", 0.1228, 0.579, 0.7598], ["O", "1a", 0.1276, 0.1781, 0.7781], ["O", "1a", 0.1179, 0.505, 0.434], ["O", "1a", 0.1239, 0.9272, 0.4443], ["O", "1a", 0.1348, 0.5978, 0.2007], ["O", "1a", 0.1625, 0.3143, 0.0606], ["O", "1a", 0.1655, 0.739, 0.0616], ["O", "1a", 0.2421, 0.0777, 0.1605], ["O", "1a", 0.2882, 0.8222, 0.6656], ["O", "1a", 0.303, 0.9275, 0.2993], ["O", "1a", 0.3086, 0.9812, 0.9652], ["O", "1a", 0.3179, 0.3677, 0.2978], ["O", "1a", 0.316, 0.4717, 0.9347], ["O", "1a", 0.333, 0.3243, 0.6473], ["O", "1a", 0.3575, 0.2192, 0.4375], ["O", "1a", 0.4568, 0.9779, 0.5372], ["O", "1a", 0.4601, 0.563, 0.5369], ["O", "1a", 0.4711, 0.6983, 0.3952], ["O", "1a", 0.4912, 0.3664, 0.156], ["O", "1a", 0.4913, 0.7872, 0.1577], ["O", "1a", 0.5472, 0.1005, 0.8026], ["O", "1a", 0.553, 0.7032, 0.8035], ["O", "1a", 0.6449, 0.0378, 0.0725], ["O", "1a", 0.6947, 0.0068, 0.4012], ["O", "1a", 0.6992, 0.4034, 0.4058], ["O", "1a", 0.7378, 0.5294, 0.0644], ["O", "1a", 0.7766, 0.5397, 0.6687], ["O", "1a", 0.7744, 0.1382, 0.6723], ["O", "1a", 0.798, 0.41, 0.8208], ["O", "1a", 0.8812, 0.7813, 0.5385], ["O", "1a", 0.8872, 0.8817, 0.764], ["O", "1a", 0.9038, 0.1604, 0.912], ["O", "1a", 0.9113, 0.8939, 0.197], ["O", "1a", 0.9153, 0.2987, 0.2016], ["O", "1a", 0.9311, 0.7474, 0.9066], ["O", "1a", 0.9693, 0.2572, 0.533]], "relaxed_in": "r²SCAN", "starting_structure": "a measured one from the Crystallography Open Database"}, "values": {"formation_energy_with_its_atom_put_in_its_element_eV": null, "element_as": null, "change_of_net_moment_muB": null}, "ground_state": {"method": "r²SCAN", "program": "dft", "energy_above_hull_meV_per_atom": 3, "magnetic_order": "none"}, "notes_on_the_results": {"notes": ["Its energy isn't settled. Of the 75 atoms over 5.1 Å away, it moves 4 by more than the 0.5 Å that is allowed. The largest such move is Bi's 0.68 Å, so the supercell may be too small for it, or the crystal unstable. In a supercell of 112 atoms that repeats every 10.1 Å, the calculation gave 4.89 eV for the vacancy on Bi4, against rhombohedral Bi (space group R-3m). The cell's net moment changed by 1.00 μB. A lone vacancy's energy in this crystal may be very different, so nothing here counts as a value. A learned potential (PET-OMat) gave DFT its first guess. 24 further starting structures for DFT, on three of the sites, had a new bond between two of the vacancy's anions, or one anion moved into the empty site. Those gave no clearly lower form.", "The remaining notes are on the crystal's structure and ground state.", "The ground state's band edges weren't searched for again with spin–orbit coupling, so its gap with that may be too wide.", "Without spin–orbit coupling, a wide gap in r²SCAN of an oxide of Bi is typically within about 10% of the measured edge of absorption."]}, "run_times": {"this_property": ["The learned potential PET-OMat, relaxations of a supercell with a vacancy (111 atoms, 14 defect positions): 20 min on 16 vCPUs (AMD EPYC).", "r²SCAN relaxation in a fixed cell, 125 runs (4 k-points): from 53 s (111 atoms, 12 steps) to 9.5 min (111 atoms, 16 steps) on 16 vCPUs, summing to 6.2 h.", "r²SCAN single point, 146 runs: from 16 s (56 atoms, 8 k-points) to 4.7 min (111 atoms, 12 k-points, spin-polarised) on 16 vCPUs, summing to 3.7 h.", "Together these used 163 vCPU-hours.", "Its runs, timed or not, include those on the perfect crystal, but not any shared ones behind its element's energy."]}}